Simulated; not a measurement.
{"formula": "Na2SnSe3", "space_group": "C2/m", "property": "Bader charges", "method": {"name": "r²SCAN+rVV10, with Bader's analysis of the density", "program": "our DFT code", "known_error": "In our tests on over 100 crystals, our DFT code's and VASP's mean charges of an element differed by 0.01 e in the median, and by about 0.3 e at most, in perchlorates, where our DFT code's match a calculation with all the electrons."}, "notes": ["A Bader charge is not an oxidation state: in a salt it's usually smaller, and in an alloy it also counts how the atoms share the space.", "Our own script averages the atoms' charges, and gives any maximum of the density on a bond between two like atoms of a non-metal or metalloid to those atoms.", "The values leave out spin–orbit coupling.", "The remaining notes are on the crystal's structure and ground state.", "The gap in r²SCAN+rVV10 is typically 20 to 30% too narrow, by our tests."], "structure": {"cell": {"a": 6.952, "b": 12.053, "c": 7.275, "beta": 108.67}, "sites": [["Na", "2a", 0, 0, 0], ["Na", "2d", 0, 0.5, 0.5], ["Na", "4g", 0, 0.3419, 0], ["Sn", "4h", 0, 0.1681, 0.5], ["Se", "4i", 0.2156, 0, 0.7238], ["Se", "8j", 0.2433, 0.1803, 0.2742]], "relaxed_in": "r²SCAN+rVV10", "starting_structure": "a calculated one from the Alexandria database"}, "values": {"mean_charges_e": {"Na": 0.85, "Sn": 1.42, "Se": -1.04}, "mean_basin_volumes_Å3": {"Na": 9.5, "Sn": 16.9, "Se": 36.2}}, "ground_state": {"method": "r²SCAN+rVV10", "program": "our DFT code", "energy_above_hull_meV_per_atom": 0, "magnetic_order": "none"}, "run_times": {"this_property": ["Our DFT code, r²SCAN+rVV10 single point with Bader charges (12 atoms, 135 k-points): 15 s on 16 vCPUs (Intel Xeon)."]}}